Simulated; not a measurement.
{"material": "BeCo on 4H-SiC(0001)", "family": "contacts to silicon carbide", "design": {"semiconductor": "4H-SiC", "face": "(0001)", "contact": "BeCo"}, "method": "Our DFT code. The contact is strained by up to 7% to fit the semiconductor's face, in up to eight orientations. For each, the learned potential PET-MAD searches where the two crystals end and how their outer atoms lie. Cells are ranked by its interface energy plus its energy for straining 1 nm of the contact. The lowest four, of those within 0.4 J/m² of the lowest, are relaxed in r²SCAN with PAW at 480 eV. Each alternates semiconductor and contact, with no vacuum and two interfaces, which are searched separately. Unless the face is polar, its barrier is the mean of the two. The electrostatic potential in the semiconductor's middle places the bulk's HSE06 band edges against r²SCAN's Fermi level, and the result is the mean over the cells. A cell's k-mesh is shifted to leave out the zone's centre and its other high-symmetry points, so that r²SCAN's narrow gap holds the Fermi level back less. VASP supplied the edges' small steps from the k-mesh to the true extrema, and the valence edge's rise by spin–orbit coupling.", "check_against_measurements": {"summary": "This method failed its comparison with measurements on such contacts. Against 8 published barriers of cleanly laid or reacted contacts on bare 6H-SiC, it was 0.39 eV off (root mean square), and 0.18 eV too high on average. Seven more, on oxygen-covered 3C-SiC, were 0.71 eV too low. Over all 15, the difference between two contacts was 0.51 eV off, which is worse than the 0.41 eV of predicting none, and had the right sign in only 12 of 23 pairs that differ by 0.2 eV or more. Most compounds, and interface energies, are unchecked. The calculated gaps are 0.11 to 0.14 eV under the measured ones in Hara's thesis (Kyoto University). So these values are this method's, and aren't known to be a real contact's.", "properties": {}}, "no_result": "2 of its 3 cells gave no result, as their electrons didn't reach self-consistency, their distances or energies were impossible, or their runs were lost.", "run_times": ["structure search with the learned potential PET-MAD, 6 runs (113 to 248 atoms): 666 to 1,325 s each on 16 vCPUs (AMD EPYC).", "r²SCAN relaxation in our DFT code (161 atoms): 3,535 s on 16 vCPUs (Intel Xeon).", "r²SCAN single point in our DFT code (161 atoms): 13,609 s on 16 vCPUs (Intel Xeon).", "r²SCAN relaxation in our DFT code, with no result, 2 runs: 18,311 to 19,362 s each on 16 vCPUs (Intel Xeon)."]}